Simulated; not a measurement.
{"material": "amorphous SiO₂/largely crystalline HfO₂ with an oxide layer of 50% Ce and 50% Gd, at 10.9×10¹⁴ cations/cm²", "family": "thinner and thicker dipole layers between amorphous silica and largely crystalline hafnia", "design": {"dopant": "Ce", "codopant": "Gd", "share": 50, "cations": 12}, "added_cations_1e14_per_cm2": {"Ce": 5.44, "Gd": 5.44}, "method": "Learned potentials made this structure. NEP89 quenched the two films, and PET-MAD relaxed them, and then, with every mass set to 25 u, melted the middle of the stack at 5000 K, held it at 3200 K for 4.5 ps, cooled it to 1400 K in 9 ps and then to 100 K, and relaxed it. r²SCAN in VASP at 420 eV (PAW, Γ point, dipole correction) then relaxed it for up to 12 steps, towards 0.12 eV/Å. Atoms tagged 0 stayed where the potentials put them, and those tagged 2 moved as one body. A threshold shift is the vacuum step of a blank, which is the same stack with a layer of HfO₂, less this stack's. The learned potential is poor for open 4f shells, so it melted Y in place of Gd, and only the DFT relaxation tells the two apart. There Gd is trivalent, with its 4f electrons held in the core, so their levels are left out of the gap. Our DFT code has no PAW file of Eu, Gd or Yb with 4f in the core, so VASP calculated these cells. The undoped ones are our DFT code's. The blank's layer has as many cations as this one. What HSE06 adds to the blank is taken from a blank with eight. No cell was tested for whether bonds still join the silica to the hafnia.", "check_against_measurements": "At this dose the method failed its check. With La, Al and Y, mean shifts from the blank were 0.37 V off, where predicting no shift gives 0.29, though the three came out in the measured order. From the stack with no layer, which wasn't the check's zero, they were 0.20 V off. The measured values were interpolated or scaled from other doses, and the other elements and quantities are unchecked at this one. No measured shift was compared for Ce. Measured with Gd alone, in other stacks: about −0.35 V from a cap of unknown dose, though +0.11 V without the gate's silicon overlayer (Caraveo-Frescas et al., Applied Physics Letters, 2012).", "limits": "There is no silicon channel, gate metal or fixed charge, and the layer was put at the interface by hand. The potentials have no explicit long-range electrostatics. PET-MAD's energies favour large dipoles more than r²SCAN's do, so it probably exaggerates differences between layers. The slab's free faces can set its gap. The melt's height is fixed by an assumed volume for each oxide, which the added thickness mostly repeats.", "note": "This is one small glass. Its step scatters from glass to glass by 0.6 to 1.2 V, depending on the layer, so only the mean of many is a prediction. A state's shares are of its weight inside VASP's PAW spheres, and another division would give other shares.", "zero_of_the_shifts": "The blank only adds HfO₂ to HfO₂, which should shift nothing, yet its vacuum step lies 0.41 ± 0.05 V from that of the stack with no layer, for an unknown cause. So the zero of these shifts is unsure by about that much, and those from the blank were mostly more negative than the measured ones.", "threshold_shift_of_all_cells_V": {"mean": -0.702, "standard_error": 0.07, "cells": 125, "mean_from_the_stack_with_no_layer": -0.285}, "r2SCAN": {"vacuum_step_hafnia_less_silica_eV": -0.066, "slab_gap_eV": 1.0, "highest_filled_state_shares": {"O": 0.94, "Si": 0.0, "Hf": 0.06, "Gd": 0.0, "Ce": 0.0}, "lowest_empty_state_shares": {"O": 0.0, "Si": 0.0, "Hf": 0.0, "Gd": 0.0, "Ce": 1.0}, "threshold_shift_V": -1.808, "largest_force_left_eV_per_angstrom": 0.31, "dopants": {"Ce": {"effective_coordination_number": 4.58, "oxygen_bond_angstrom": 2.211, "share_of_its_oxygens_on_Si": 0.54, "share_of_its_oxygens_on_Hf": 0.35}, "Gd": {"effective_coordination_number": 5.84, "oxygen_bond_angstrom": 2.32, "share_of_its_oxygens_on_Si": 0.32, "share_of_its_oxygens_on_Hf": 0.65}}, "Si_O_Si_bridges": 38, "oxygens_on_one_Si": 19, "O_O_bonds": 0}, "structure_from_the_learned_potentials": {"cell_angstrom": [10.5, 10.5, 31.0], "elements": "O O O O Si O O Si O Si O Si O O O O O Si Si O O Si Si Si O Si O O O Si O O O Si Si O O O Si O Si O O Si O Si O O Si O O O O O Si O O O O O O Si O Si Si O O O Si O O Si O O Hf O O O O O Hf O Hf Hf O O O Hf Hf O Hf Hf O O Hf Hf O O O O O O O O O Hf O O Hf Hf O O O O O O O Hf O O O Hf Hf Hf O Hf Hf O O O Hf O O O Hf O O O Hf O Hf O Hf O O Gd O O O Gd O Ce O O Ce O O Ce Gd O O Gd O O Ce Gd O Ce O O O Ce O Gd O O O", "tags": "111010101100111010101010011111110101000001110000000000011001110011110001112212122212112122222111111122121221212212112121112111222212211221112122111111111111111111111111111111111", "positions_angstrom": [[2.465, 6.209, 11.58], [7.557, 8.248, 9.747], [8.878, 2.464, 13.409], [5.884, 2.443, 5.674], [7.646, 3.346, 12.79], [0.564, 1.267, 5.589], [6.136, 7.084, 15.502], [8.22, 1.629, 8.474], [0.016, 5.479, 11.678], [3.562, 5.515, 10.645], [4.979, 0.571, 7.44], [3.121, 4.092, 7.857], [0.525, 0.062, 12.206], [0.24, 9.622, 9.572], [8.851, 9.495, 11.691], [8.508, 2.124, 5.435], [6.491, 0.064, 15.43], [9.2, 8.319, 6.052], [1.55, 9.291, 8.774], [8.0, 7.351, 5.446], [5.653, 0.843, 10.094], [5.835, 0.018, 8.693], [7.756, 0.032, 16.414], [1.862, 1.843, 8.952], [3.276, 1.653, 5.806], [4.215, 7.932, 9.176], [8.531, 1.943, 9.998], [3.084, 5.061, 9.158], [1.011, 7.139, 13.662], [1.032, 6.683, 12.123], [4.069, 4.144, 11.333], [0.563, 7.998, 11.318], [7.012, 6.582, 7.723], [8.952, 5.686, 11.26], [3.934, 6.487, 6.344], [2.889, 8.873, 9.539], [9.583, 1.3, 7.671], [5.411, 6.386, 5.65], [4.66, 1.943, 6.624], [0.157, 7.94, 5.402], [6.974, 6.236, 6.121], [1.712, 2.99, 11.974], [3.166, 2.07, 9.87], [4.918, 7.196, 14.346], [1.915, 0.639, 7.86], [9.534, 1.0, 6.068], [1.792, 3.168, 7.989], [2.84, 7.321, 5.485], [8.152, 7.243, 8.683], [7.395, 0.229, 8.286], [2.162, 9.77, 5.599], [4.149, 7.168, 7.786], [7.429, 4.682, 5.803], [3.195, 5.057, 6.569], [1.643, 8.293, 5.982], [4.08, 1.621, 12.163], [4.554, 6.83, 10.322], [9.048, 9.944, 5.801], [7.467, 2.858, 7.716], [8.344, 6.734, 12.347], [3.963, 5.905, 14.492], [5.58, 1.178, 11.686], [4.41, 3.12, 7.713], [1.981, 0.748, 6.215], [3.157, 2.736, 11.402], [0.625, 1.58, 9.809], [5.359, 9.034, 9.057], [8.323, 4.209, 11.557], [7.337, 3.072, 6.108], [9.196, 7.953, 7.655], [1.437, 8.235, 7.579], [10.387, 9.462, 11.208], [9.068, 8.448, 19.578], [4.02, 8.445, 21.922], [2.19, 0.446, 25.17], [0.437, 6.844, 25.594], [3.396, 7.794, 17.922], [2.193, 9.692, 23.585], [8.236, 3.691, 19.448], [5.69, 9.7, 23.582], [9.189, 0.447, 25.168], [5.69, 7.173, 23.783], [5.594, 9.62, 21.208], [5.69, 0.449, 25.166], [0.252, 10.294, 18.123], [0.428, 4.088, 19.686], [5.69, 1.923, 23.776], [0.613, 1.78, 18.798], [7.441, 8.286, 24.066], [7.44, 4.404, 25.539], [5.69, 5.699, 25.171], [0.441, 3.032, 24.068], [3.941, 4.403, 25.542], [3.912, 3.252, 21.988], [9.813, 8.51, 17.67], [9.291, 4.046, 21.254], [7.837, 9.14, 17.24], [4.26, 2.284, 14.904], [5.834, 10.32, 12.533], [9.572, 1.351, 20.124], [0.44, 4.402, 25.539], [9.19, 7.168, 23.773], [7.238, 0.345, 20.86], [7.443, 6.846, 25.593], [7.488, 3.213, 21.937], [7.441, 3.036, 24.065], [2.19, 7.165, 23.78], [3.575, 4.134, 19.651], [3.939, 8.284, 24.07], [6.298, 4.55, 18.394], [7.44, 9.654, 25.541], [0.438, 9.652, 25.536], [2.469, 1.225, 17.935], [2.19, 1.915, 23.778], [9.022, 5.915, 20.976], [6.138, 5.554, 20.387], [3.938, 6.845, 25.598], [2.119, 4.0, 21.197], [9.191, 1.918, 23.778], [2.093, 2.148, 20.216], [4.586, 0.45, 20.128], [2.156, 8.027, 21.289], [3.939, 3.035, 24.067], [7.632, 7.119, 20.217], [5.952, 8.381, 19.634], [3.876, 2.082, 19.181], [2.19, 5.695, 25.171], [5.689, 4.451, 23.584], [3.939, 1.595, 25.594], [3.941, 9.653, 25.543], [7.659, 1.714, 19.491], [7.439, 1.596, 25.591], [9.188, 9.696, 23.583], [0.438, 3.241, 22.043], [5.69, 4.006, 21.479], [9.191, 4.445, 23.582], [0.44, 1.593, 25.597], [7.4, 8.408, 21.865], [2.377, 9.631, 17.791], [1.202, 8.665, 16.399], [9.19, 5.698, 25.165], [5.896, 2.822, 19.807], [0.441, 8.281, 24.065], [2.192, 4.444, 23.586], [9.133, 0.389, 15.584], [2.72, 5.826, 18.554], [10.213, 2.802, 17.355], [9.732, 5.008, 15.578], [0.322, 6.696, 17.892], [9.234, 9.827, 21.325], [7.477, 4.132, 16.842], [0.402, 9.727, 14.472], [7.19, 4.283, 14.036], [4.125, 8.564, 14.643], [6.937, 8.53, 11.724], [2.17, 6.089, 20.8], [9.443, 7.76, 15.6], [8.102, 6.235, 14.782], [8.798, 2.786, 15.676], [4.283, 9.986, 17.02], [2.331, 4.881, 16.619], [1.043, 6.418, 15.695], [7.643, 1.244, 17.546], [2.003, 0.221, 14.793], [4.401, 0.238, 14.791], [10.18, 2.249, 11.509], [4.867, 3.08, 17.56], [4.26, 4.166, 15.805], [8.826, 6.086, 9.674], [6.516, 2.401, 12.158], [7.646, 6.309, 18.322], [5.454, 8.137, 17.481], [4.907, 5.743, 17.608], [9.556, 4.873, 18.047], [0.379, 8.463, 21.977], [2.05, 9.071, 19.688], [5.792, 7.237, 12.989]]}, "structure_after_r2SCAN": {"cell_angstrom": [10.5, 10.5, 31.0], "elements": "O O O O Si O O Si O Si O Si O O O O O Si Si O O Si Si Si O Si O O O Si O O O Si Si O O O Si O Si O O Si O Si O O Si O O O O O Si O O O O O O Si O Si Si O O O Si O O Si O O Hf O O O O O Hf O Hf Hf O O O Hf Hf O Hf Hf O O Hf Hf O O O O O O O O O Hf O O Hf Hf O O O O O O O Hf O O O Hf Hf Hf O Hf Hf O O O Hf O O O Hf O O O Hf O Hf O Hf O O Gd O O O Gd O Ce O O Ce O O Ce Gd O O Gd O O Ce Gd O Ce O O O Ce O Gd O O O", "tags": "111010101100111010101010011111110101000001110000000000011001110011110001112212122212112122222111111122121221212212112121112111222212211221112122111111111111111111111111111111111", "positions_angstrom": [[2.44, 6.25, 11.456], [7.524, 8.217, 9.763], [8.851, 2.536, 13.44], [5.884, 2.443, 5.674], [7.581, 3.373, 12.816], [0.564, 1.267, 5.589], [6.321, 6.795, 15.259], [8.22, 1.629, 8.474], [0.006, 5.487, 11.71], [3.591, 5.526, 10.615], [4.979, 0.571, 7.44], [3.121, 4.092, 7.857], [0.539, 0.096, 12.218], [0.258, 9.572, 9.589], [8.808, 9.626, 11.613], [8.508, 2.124, 5.435], [6.826, -0.337, 15.38], [9.2, 8.319, 6.052], [1.568, 9.284, 8.777], [8.0, 7.351, 5.446], [5.641, 0.808, 10.105], [5.835, 0.018, 8.693], [8.122, -0.314, 16.321], [1.862, 1.843, 8.952], [3.276, 1.653, 5.806], [4.238, 7.933, 9.166], [8.537, 1.978, 9.986], [3.086, 5.049, 9.151], [1.212, 7.08, 13.669], [1.05, 6.675, 12.117], [4.089, 4.167, 11.332], [0.486, 8.053, 11.486], [7.012, 6.582, 7.723], [8.935, 5.714, 11.284], [3.934, 6.487, 6.344], [2.907, 8.866, 9.54], [9.583, 1.3, 7.671], [5.411, 6.386, 5.65], [4.66, 1.943, 6.624], [0.157, 7.94, 5.402], [6.974, 6.236, 6.121], [1.738, 3.032, 11.979], [3.168, 2.097, 9.86], [5.029, 7.011, 14.206], [1.915, 0.639, 7.86], [9.534, 1.0, 6.068], [1.792, 3.168, 7.989], [2.84, 7.321, 5.485], [8.152, 7.243, 8.683], [7.395, 0.229, 8.286], [2.162, 9.77, 5.599], [4.149, 7.168, 7.786], [7.429, 4.682, 5.803], [3.195, 5.057, 6.569], [1.643, 8.293, 5.982], [4.084, 1.632, 12.141], [4.582, 6.815, 10.278], [9.048, 9.944, 5.801], [7.467, 2.858, 7.716], [8.363, 6.762, 12.381], [3.953, 5.821, 14.449], [5.574, 1.16, 11.69], [4.41, 3.12, 7.713], [1.981, 0.748, 6.215], [3.177, 2.757, 11.392], [0.644, 1.526, 9.825], [5.368, 9.029, 8.994], [8.304, 4.236, 11.589], [7.337, 3.072, 6.108], [9.196, 7.953, 7.655], [1.437, 8.235, 7.579], [10.355, 9.522, 11.208], [9.538, 8.028, 19.46], [4.607, 7.995, 21.758], [2.771, 0.014, 24.971], [1.018, 6.413, 25.396], [3.647, 7.342, 17.034], [2.774, 9.261, 23.387], [8.696, 3.335, 19.205], [6.272, 9.268, 23.384], [9.77, 0.015, 24.969], [6.271, 6.741, 23.584], [6.134, 9.205, 21.038], [6.271, 0.018, 24.968], [0.815, 9.815, 18.354], [0.971, 3.605, 19.559], [6.271, 1.491, 23.578], [1.159, 1.408, 18.741], [8.022, 7.855, 23.867], [8.022, 3.972, 25.34], [6.27, 5.267, 24.972], [1.022, 2.6, 23.869], [4.522, 3.972, 25.344], [4.504, 2.823, 21.799], [10.237, 8.15, 17.58], [9.849, 3.573, 21.058], [8.229, 8.848, 17.223], [4.654, 2.126, 14.808], [5.829, 10.309, 12.559], [10.034, 1.145, 20.034], [1.021, 3.97, 25.341], [9.772, 6.736, 23.575], [7.76, -0.083, 20.657], [8.024, 6.415, 25.394], [8.047, 2.752, 21.712], [8.022, 2.605, 23.867], [2.771, 6.733, 23.581], [4.004, 3.696, 19.446], [4.52, 7.853, 23.871], [6.834, 4.184, 18.247], [8.021, 9.223, 25.342], [1.02, 9.22, 25.338], [2.948, 0.789, 17.791], [2.771, 1.484, 23.58], [9.552, 5.438, 20.68], [6.667, 5.145, 20.215], [4.519, 6.413, 25.399], [2.701, 3.537, 21.078], [9.772, 1.486, 23.58], [2.66, 1.663, 20.108], [5.102, 0.071, 20.018], [2.759, 7.518, 21.21], [4.52, 2.604, 23.869], [8.135, 6.704, 20.056], [6.419, 7.946, 19.461], [4.387, 1.671, 19.008], [2.77, 5.264, 24.973], [6.27, 4.019, 23.386], [4.52, 1.164, 25.395], [4.522, 9.222, 25.344], [8.126, 1.358, 19.371], [8.02, 1.165, 25.393], [9.768, 9.264, 23.384], [0.994, 2.808, 21.872], [6.261, 3.594, 21.319], [9.772, 4.013, 23.383], [1.021, 1.162, 25.399], [7.948, 7.978, 21.674], [2.806, 9.162, 17.663], [1.435, 8.557, 16.234], [9.771, 5.266, 24.967], [6.38, 2.437, 19.626], [1.022, 7.85, 23.866], [2.773, 4.012, 23.388], [9.5, -0.002, 15.457], [3.279, 5.64, 18.535], [10.776, 2.39, 17.27], [10.257, 4.669, 15.534], [0.89, 6.45, 17.79], [9.82, 9.476, 21.136], [7.913, 3.905, 16.553], [0.781, 9.484, 14.306], [6.982, 4.351, 13.947], [4.369, 8.448, 14.566], [6.988, 8.468, 11.796], [2.73, 5.596, 20.804], [9.717, 7.368, 15.666], [8.471, 5.79, 15.083], [9.3, 2.405, 15.677], [4.731, 9.639, 17.09], [2.873, 4.508, 16.644], [1.834, 6.244, 15.637], [8.092, 0.966, 17.393], [2.382, 0.027, 14.622], [4.704, 0.072, 14.765], [10.162, 2.331, 11.501], [5.424, 2.815, 17.383], [4.76, 4.01, 15.682], [8.842, 6.096, 9.687], [6.556, 2.354, 12.124], [8.213, 5.957, 18.098], [5.86, 7.83, 17.292], [5.448, 5.512, 17.616], [10.191, 4.56, 17.969], [0.984, 8.078, 21.756], [2.944, 8.119, 19.37], [5.638, 7.111, 12.719]]}, "run_times": ["melt and quench of 2 cells with the learned potential PET-MAD, 64 runs (177 atoms): 2,506 to 5,642 s each on 4 vCPUs (AMD EPYC, Intel Xeon).", "r²SCAN relaxation in VASP, 128 runs (177 atoms): 2,319 to 20,330 s each on 16 vCPUs (AMD EPYC, Intel Xeon).", "HSE06 single point in VASP, 4 runs (177 atoms): 1,984 to 5,320 s each on 16 vCPUs (AMD EPYC)."]}